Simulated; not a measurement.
{"material": "amorphous Mo₆₇Nb₃₃", "family": "amorphous metals", "design": {"base": "Mo", "second": "Nb", "second_percent": 33, "third": null, "third_percent": 0, "fourth": null, "fourth_percent": 0}, "nominal_atomic_percent": {"Mo": 67.0, "Nb": 33.0}, "method": "One cell of this glass, which learned potentials quenched from the melt and DFT then relaxed. One cell's values scatter about the glass's. So fast a quench leaves more disorder than a real glass has, and the composition may really crystallise or unmix. VASP then calculated the cells in r²SCAN at one k-point, without spin. A cell counts as relaxed if no force is over 0.15 eV/Å. For the moduli, our DFT code relaxed the atoms of this cell further, to a tolerance of 0.01 eV/Å, in r²SCAN at one k-point, at VASP's volume and with spin treated as in VASP. No atom moved by more than 0.05 Å. Our DFT code then relaxed the atoms again under each of six strains, at ±1%. A cell gives no moduli if an atom then moves by over 0.15 Å. One k-point is coarse for a metal, so a finer mesh could move the moduli either way. The moduli are Voigt's averages, an upper bound. Neighbours are counted within the mean of their solid-angle shells, and their means are over the atoms. The mean bond length averages each kind of bond's median. The formation energy is from the elements' crystals and molecules, whose runs had their own cutoff and k-meshes, with no correction.", "check_against_measurements": {"summary": "Against measurements on amorphous metals, this method's mean error, and its root-mean-square error in a change, were: density 3% high and 9% (31 cases); Young's modulus 9% low and 17% (58 cases, and 2 with no value). Over amorphous materials of all sorts, they were 1% high and 2% for 50 bond lengths, and 1% high and 13% for 53 coordination numbers. No formation energy or thermal conductivity was compared. Magnetisations were compared almost only for alloys rich in Fe, Co and Ni. The spins start parallel, so a dilute alloy can keep a moment here and really be no ferromagnet, as Co₄₅Y₅₅ did, with 0.12 T. Moduli for which DFT relaxed the atoms under strain, as here, weren't compared with measurements. In those that were, a learned potential proposed how the atoms shift, which relaxes them less fully, and so gives stiffer values. So this record's method is probably further below measured moduli, on average, than that comparison shows.", "properties": {"density": {"bar": "missed, with an error in a change of 9%, against a bar of 5.5% and 80% for predicting no change", "least_change_taken_as_resolved": "10%"}, "Young's modulus": {"bar": "unchecked", "least_change_taken_as_resolved": "22%"}}}, "atoms_in_the_cell": {"Mo": 65, "Nb": 32}, "density_g_per_cm3": 9.317, "youngs_modulus_gpa": 113.771, "mean_coordination": 12.907, "mean_bond_length_angstrom": 2.928, "formation_energy_ev_per_atom": 0.258, "bulk_modulus_gpa": 210.011, "shear_modulus_gpa": 40.353, "failures": [], "structure_from_the_learned_potential": {"cubic_cell_side_angstrom": 11.791, "positions_angstrom": {"Mo": [[5.431, 5.744, 3.486], [0.142, 4.309, 1.796], [1.125, 10.583, 7.004], [4.125, 7.647, 5.27], [5.406, 10.491, 8.961], [2.398, 8.833, 0.027], [0.003, 5.31, 6.164], [10.368, 6.712, 1.463], [0.673, 8.845, 1.999], [8.502, 9.401, 5.419], [9.371, 0.372, 10.182], [7.946, 10.752, 8.498], [0.907, 0.82, 5.193], [4.391, 10.997, 11.327], [4.88, 5.742, 9.414], [4.303, 3.801, 11.048], [8.983, 6.308, 10.683], [0.701, 5.4, 8.777], [0.747, 3.079, 6.953], [5.681, 0.614, 4.852], [8.112, 8.016, 7.936], [8.449, 1.923, 8.162], [6.012, 3.551, 1.55], [3.924, 1.8, 0.769], [8.535, 8.658, 0.769], [3.645, 11.599, 6.584], [4.041, 8.336, 9.954], [9.55, 9.142, 10.038], [10.499, 4.991, 3.879], [6.002, 0.733, 7.54], [8.617, 6.791, 3.444], [11.506, 9.738, 5.0], [4.937, 3.155, 3.788], [3.981, 1.305, 9.418], [11.483, 7.626, 11.205], [2.665, 10.694, 9.273], [9.193, 4.407, 1.23], [8.955, 3.253, 10.338], [8.875, 5.231, 6.104], [9.211, 11.668, 1.663], [4.673, 10.186, 3.829], [6.055, 9.832, 6.159], [1.733, 1.138, 8.117], [11.145, 4.904, 10.981], [8.167, 2.121, 0.782], [0.012, 11.261, 9.612], [7.217, 6.344, 1.319], [11.576, 2.371, 9.483], [5.42, 9.212, 1.058], [3.389, 9.162, 7.243], [0.988, 7.83, 6.441], [1.511, 1.892, 2.02], [1.435, 6.325, 1.026], [10.097, 3.978, 8.07], [5.719, 0.411, 1.868], [10.156, 2.729, 5.492], [2.442, 6.144, 10.581], [8.128, 0.275, 5.975], [10.671, 0.81, 7.199], [10.012, 11.744, 4.374], [10.133, 7.401, 5.549], [0.292, 11.467, 2.633], [7.846, 4.251, 3.578], [6.298, 8.14, 3.237], [5.56, 7.682, 7.806]], "Nb": [[1.668, 0.511, 11.357], [6.375, 1.384, 10.654], [3.266, 0.926, 3.711], [3.129, 4.511, 2.109], [5.151, 4.969, 6.519], [10.944, 1.77, 0.254], [4.631, 6.45, 0.485], [3.393, 7.803, 2.627], [7.425, 10.788, 11.578], [7.341, 10.557, 3.191], [2.951, 10.836, 1.734], [2.935, 6.554, 7.751], [7.788, 1.62, 3.496], [0.887, 6.801, 3.723], [1.054, 8.508, 9.143], [1.719, 3.485, 11.272], [10.581, 2.242, 2.943], [11.059, 10.339, 0.22], [7.001, 2.986, 5.94], [1.245, 3.419, 4.256], [3.754, 2.42, 6.265], [10.028, 9.222, 2.916], [2.853, 3.811, 8.55], [6.988, 6.969, 5.604], [6.784, 7.806, 10.494], [7.495, 5.434, 8.384], [10.442, 6.871, 8.331], [6.795, 4.661, 11.07], [2.906, 5.304, 5.066], [5.839, 3.213, 8.646], [2.23, 9.846, 4.431], [10.444, 9.776, 7.583]]}}, "structure_relaxed_by_dft": {"cubic_cell_side_angstrom": 11.796, "positions_angstrom": {"Mo": [[5.396, 5.752, 3.481], [0.155, 4.244, 1.759], [1.025, 10.566, 6.922], [4.197, 7.653, 5.34], [5.34, 10.523, 8.988], [2.388, 8.83, 0.022], [11.748, 5.254, 6.106], [10.399, 6.703, 1.474], [0.744, 8.839, 1.979], [8.501, 9.366, 5.429], [9.288, 0.311, 10.116], [7.855, 10.67, 8.44], [0.84, 0.807, 5.245], [4.362, 11.017, 11.4], [4.91, 5.753, 9.405], [4.234, 3.836, 11.083], [9.054, 6.279, 10.654], [0.712, 5.294, 8.699], [0.746, 3.041, 6.931], [5.698, 0.595, 4.868], [8.164, 7.948, 7.909], [8.335, 1.937, 8.148], [6.017, 3.596, 1.548], [3.929, 1.825, 0.827], [8.497, 8.634, 0.747], [3.577, 11.647, 6.597], [4.047, 8.363, 10.008], [9.537, 9.121, 10.054], [10.417, 4.954, 3.769], [5.914, 0.723, 7.554], [8.615, 6.811, 3.416], [11.544, 9.571, 4.89], [4.904, 3.167, 3.793], [3.94, 1.353, 9.473], [11.498, 7.648, 11.187], [2.626, 10.642, 9.267], [9.197, 4.431, 1.171], [9.002, 3.224, 10.374], [8.849, 5.146, 6.056], [9.185, 11.688, 1.619], [4.662, 10.192, 3.831], [6.027, 9.795, 6.096], [1.74, 1.121, 8.162], [11.188, 4.927, 10.922], [8.134, 2.121, 0.754], [11.759, 11.204, 9.561], [7.256, 6.241, 1.281], [11.616, 2.298, 9.514], [5.397, 9.147, 1.015], [3.401, 9.193, 7.239], [1.015, 7.734, 6.389], [1.472, 1.792, 1.961], [1.443, 6.311, 0.965], [10.114, 3.943, 8.113], [5.753, 0.418, 1.852], [10.046, 2.714, 5.544], [2.391, 6.233, 10.468], [8.128, 0.229, 6.008], [10.609, 0.899, 7.311], [9.99, 11.684, 4.452], [10.124, 7.399, 5.512], [0.176, 11.471, 2.533], [7.849, 4.196, 3.565], [6.288, 8.12, 3.209], [5.655, 7.732, 7.859]], "Nb": [[1.675, 0.427, 11.377], [6.315, 1.407, 10.689], [3.243, 0.983, 3.753], [3.076, 4.54, 2.202], [5.15, 4.982, 6.513], [10.903, 1.747, 0.213], [4.625, 6.421, 0.502], [3.366, 7.763, 2.659], [7.395, 10.788, 11.561], [7.357, 10.494, 3.116], [2.976, 10.837, 1.801], [2.973, 6.568, 7.739], [7.768, 1.572, 3.475], [0.841, 6.678, 3.678], [0.981, 8.477, 9.049], [1.674, 3.485, 11.302], [10.534, 2.201, 2.953], [10.969, 10.333, 0.168], [6.972, 2.953, 5.925], [1.138, 3.375, 4.22], [3.701, 2.441, 6.212], [10.022, 9.204, 2.844], [2.881, 3.823, 8.554], [6.989, 6.923, 5.58], [6.821, 7.774, 10.509], [7.535, 5.377, 8.361], [10.46, 6.824, 8.292], [6.792, 4.624, 11.034], [2.874, 5.322, 5.049], [5.83, 3.212, 8.616], [2.224, 9.836, 4.404], [10.343, 9.922, 7.537]]}}, "run_times": ["tight r²SCAN relaxation in our DFT code, 4 runs (97 to 103 atoms): 76 to 121 s each on 16 vCPUs (AMD EPYC, Intel Xeon).", "r²SCAN relaxations in our DFT code at a strain of each sign, 19 runs (97 to 103 atoms): 68 to 254 s each on 16 vCPUs (AMD EPYC, Intel Xeon)."]}